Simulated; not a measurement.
{"formula": "MgZr3N", "space_group": "Pmmm", "property": "electric field gradients and quadrupole couplings", "method": {"name": "r²SCAN", "program": "dft", "known_error": "In our tests on 74 crystals, 83 quadrupole couplings of various elements lay typically 10% from the measured ones, and within 25% four times in five, though small ones can be far off."}, "notes": ["The gradients are for atoms at rest. Vzz is the tensor's principal value of largest size. A coupling is the size of eQVzz/h, for the isotope's tabulated quadrupole moment Q (Stone, IAEA, INDC(NDS)-0833, 2021). A site's number counts its element's sites in the structure's order."], "caution": "Some of these results are doubtful; see the notes after them.", "structure": {"cell": {"a": 3.329, "b": 4.424, "c": 6.493}, "sites": [["Mg", "1a", 0, 0, 0], ["Zr", "1c", 0, 0, 0.5], ["Zr", "2t", 0.5, 0.5, 0.2665], ["N", "1g", 0, 0.5, 0.5]], "relaxed_in": "r²SCAN", "starting_structure": "a calculated one from the Alexandria database"}, "values": {"sites": {"Mg": {"Vzz_1e21_V_per_m2": 1.59, "asymmetry": 0.32, "isotope": "25Mg", "quadrupole_coupling_size_MHz": 7.63, "highest_NQR_line_MHz": 2.24}, "Zr1": {"Vzz_1e21_V_per_m2": -12.6, "asymmetry": 0.82, "isotope": "91Zr", "quadrupole_coupling_size_MHz": 53.7, "highest_NQR_line_MHz": 14.6}, "Zr2": {"Vzz_1e21_V_per_m2": 8.01, "asymmetry": 0.17, "isotope": "91Zr", "quadrupole_coupling_size_MHz": 34.1, "highest_NQR_line_MHz": 10.2}, "N": {"Vzz_1e21_V_per_m2": -1.89, "asymmetry": 0.32, "Vzz_axis": "along b (towards a neighbouring Zr)", "isotope": "14N", "quadrupole_coupling_size_MHz": 0.934, "highest_NQR_line_MHz": 0.775}}}, "ground_state": {"method": "r²SCAN", "program": "dft", "energy_above_hull_meV_per_atom": 50, "magnetic_order": "none"}, "notes_on_the_results": {"notes": ["By Löwdin's projections, N's p orbital along the axis of Vzz holds 1.44 electrons, and the two across it 1.38 each on average. These counts move charge from anions to cations, so they compare only between sites with like neighbours, and to about 0.03 electron. In our tests an imbalance of under 0.2 electron followed the gradient poorly.", "At Mg, Zr1 and Zr2, a coarser mesh of k-points may change the gradient by up to a quarter, or by 0.04 × 10²¹ V/m² where it is small.", "Where the asymmetry is near 1, Vzz's sign and axis say little.", "The remaining notes are on the crystal's structure and ground state.", "Another structure of this formula, one built by analogy with a form of Zr₃ZnN, in space group Cmcm, lies 16 meV per atom below the crystal."]}, "run_times": {"this_property": ["r²SCAN single point with electric field gradients (5 atoms, 3,978 k-points): 12 s on 16 vCPUs (AMD EPYC).", "r²SCAN single point with electric field gradients (5 atoms, 1,960 k-points): 20 s on 4 vCPUs (AMD EPYC).", "r²SCAN single point (5 atoms, 880 k-points): 15 s on 4 vCPUs (AMD EPYC).", "Together these used 5.5 vCPU-minutes."]}}